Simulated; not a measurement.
{"formula": "EuRu4B4", "space_group": "I4_1/acd", "property": "magnetic ground state among collinear orders", "method": {"name": "r²SCAN", "program": "dft", "known_error": "On compounds whose moments are Eu's in our tests, it told rightly whether a magnet has a net moment or is an antiferromagnet in 40 of 65, gave a net moment to 25 of the 51 antiferromagnets, and gave moments to all 6 that have no magnetic order. Its competing phases and elements may have used any of our builds. Put on one zero, their energies agreed within 0.13 meV per atom in nine of ten, but about one magnetic run in fifty ended in another state."}, "notes": ["The moments are spins alone, and a site's is that within a sphere whose radius is about 0.4 of its atom's shortest bond.", "The polarisation is averaged over about 0.1 eV.", "Eu's filled 4f levels lie too high, and can add states of one spin at the Fermi level, so the polarisation may be far too large.", "A real form can lie above another if it is made at high pressure or temperature. DFT can also misrank two forms, as r²SCAN puts rutile above anatase, and hcp Co above bcc.", "r²SCAN puts Eu's filled 4f levels too high, which narrows the gap of a compound of divalent Eu or closes it, and its volume can be 5% too small. It also binds trivalent Eu too weakly, by about 0.6 eV for each Eu atom beyond its usual error, in our test against measurement.", "r²SCAN can choose the wrong magnetic order in a metal."], "caution": "Some of these results are doubtful; see the notes after them.", "structure": {"origin_choice": 2, "cell": {"a": 7.491, "c": 15.041}, "sites": [["Eu", "8b", 0, 0.25, 0.125], ["Ru", "32g", 0.1148, 0.1033, 0.437], ["B", "32g", 0.1416, 0.0834, 0.2937]], "relaxed_in": "r²SCAN", "starting_structure": "a calculated one from the Materials Project"}, "values": {"magnetic_order": "ferromagnetic", "kind_of_order_is_decided_in_this_method": false, "net_moment_μB_per_formula_unit": 5.68, "magnetisation_T": 0.63, "site_moments_μB": {"Eu": 6.47, "Ru": -0.19}, "spin_polarisation_at_fermi_level_percent": 41, "list_of_orders": [{"order": "spins opposed in 2/3 of the Eu–Eu pairs at 5.30 Å and none at 7.49 Å", "energy_meV_per_magnetic_atom": -0.2}, {"order": "parallel spins", "energy_meV_per_magnetic_atom": 0}, {"order": "spins opposed in 1/3 of the Eu–Eu pairs at 5.30 Å and none at 7.49 Å", "energy_meV_per_magnetic_atom": 3.7}, {"order": "spins opposed in half of the Eu–Eu pairs at 5.30 Å and all at 7.49 Å", "energy_meV_per_magnetic_atom": 4.1}]}, "ground_state": {"method": "r²SCAN", "program": "dft", "energy_above_hull_meV_per_atom": 59}, "notes_on_the_results": {"notes": ["By their coarse meshes of k-points, the list's energies can be several meV off.", "Another structure of this formula, one built by analogy with a form of LaRu₄B₄, in space group P4_2/n, lies 50 meV per atom below the crystal.", "The magnetic order is undecided, since the lowest states are too close to rank with confidence. One of them has opposed spins and no net moment, and the values are for another.", "This is the lowest state found from eight collinear starts. The list's distances and energies, per Eu, are from rougher runs with fewer k-points, on the structure relaxed from parallel spins. With the two compared states relaxed and with the full k-points, the best other state lies 0.3 meV per Eu higher. The list leaves out further states, from +4.6 up."]}}